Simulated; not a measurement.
{"formula": "RbK4Ag3F12", "space_group": "Im-3", "property": "band gap", "method": {"name": "HSE06, without phonons or spin–orbit coupling", "program": "dft", "known_error": "In our tests HSE06 and r²SCAN disagreed on which magnets are half-metals, as on Co₂MnSi and Co₂FeSi, and we have no test of one spin's gap against measurement."}, "notes": ["HSE06 exaggerates a metal's splitting of the spins, and can make a half-metal of one that really has no such gap, or no moments.", "The calculation keeps the crystal's symmetry, so it could miss a gap that needs orbitals or charges to order, or atoms to pair.", "The remaining notes are on the crystal's structure and ground state.", "Without a U, r²SCAN can turn an insulating oxide or halide with moments into a metal.", "r²SCAN can give a metal moments that are too large, or that the real one lacks, and can choose the wrong order."], "caution": "The crystal's structure or ground state is in some doubt; see the notes after the results.", "values": {"band_gap_eV": 0.0, "gap_of_one_spin_eV": 4.28, "sizes_of_the_largest_moments_within_atomic_spheres_μB": {"Ag": 0.41}}, "structure": {"cell": {"a": 9.098}, "sites": [["Rb", "2a", 0, 0, 0], ["K", "8c", 0.25, 0.25, 0.25], ["Ag", "6b", 0, 0.5, 0.5], ["F", "24g", 0, 0.1503, 0.3364]], "relaxed_in": "r²SCAN", "starting_structure": "a calculated one from the Alexandria database"}, "ground_state": {"method": "r²SCAN", "program": "dft", "energy_above_hull_meV_per_atom": 57, "band_gap_eV": 0.0, "magnetic_order": "ferromagnetic", "kind_of_order_is_decided_in_this_method": false}, "notes_on_the_results": {"notes": ["It is a half-metal in HSE06: the minority spin has a gap of 4.28 eV, with the Fermi level about 2.2 eV above the gap's lower edge.", "In r²SCAN it is a half-metal too.", "The remaining notes are on the crystal's structure and ground state.", "The magnetic order is undecided, since the lowest states are too close to rank with confidence.", "The ground state's Fermi level lies less than 0.1 eV above a gap of about 1.6 eV, with 2 electrons between them for every 20 atoms, and less than 0.1 eV below a gap of about 0.9 eV, with 1 hole between them for every 20 atoms."]}, "run_times": {"this_property": ["HSE06 single point with band energies (20 atoms, 4×4×4 k-mesh, bands at 3 k-points, spin-polarised): 2.1 min on 16 vCPUs (Intel Xeon).", "HSE06 single point with band energies (20 atoms, 4×4×4 k-mesh, bands at 3 k-points, spin-polarised): 60 s on 32 vCPUs (Intel Xeon).", "PBEsol+U single point, 2 runs (20 atoms, 2×2×2 k-mesh, spin-polarised): 5 to 6 s each on 4 vCPUs (Intel Xeon).", "PBEsol+U search for the lowest filling of the orbitals (20 atoms, 2×2×2 k-mesh, spin-polarised, light settings): 43 s on 4 vCPUs (Intel Xeon).", "Together these used 69 vCPU-minutes."]}}